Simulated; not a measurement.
{"formula": "CsB3H8", "space_group": "Cmcm", "property": "lattice thermal conductivity", "of": {"temperature_K": 300}, "method": {"name": "the phonons' Boltzmann equation with three-phonon, four-phonon and isotope scattering, and wave-like tunnelling between branches, on forces from r²SCAN", "program": "The DFT code, phono3py 4.13 and FourPhonon 1.3, with our own scripts for the force constants", "known_error": "In our tests near 300 K, some in PBEsol, crystals that were too anharmonic for this method or had imaginary modes came out at 0.3 to 4 times the measured value."}, "notes": ["An element's sites are numbered in the order in which the structure lists them.", "Wavevectors q are in the reciprocal axes of the conventional cell.", "The remaining notes are on the crystal's structure and ground state.", "The crystal's relaxation began in space group Ama2 with 24 atoms in the primitive cell, and ended within 0.03 Å of the higher symmetry of space group Cmcm.", "The gap in r²SCAN is typically 20 to 30% too narrow, by our tests."], "caution": "Some of these results are doubtful; see the notes after them.", "values": {"conductivity_W_per_m_K": null}, "structure": {"cell": {"a": 7.37, "b": 8.6, "c": 8.83}, "sites": [["Cs", "4c", 0, 0.1777, 0.25], ["B", "4c", 0, 0.6008, 0.25], ["B", "8f", 0, 0.2217, 0.6479], ["H", "8f", 0, 0.3552, 0.5888], ["H", "8g", 0.1366, 0.5244, 0.25], ["H", "16h", 0.1385, 0.1639, 0.6013]], "relaxed_in": "r²SCAN", "starting_structure": "a measured one from the Crystallography Open Database"}, "ground_state": {"method": "r²SCAN", "program": "dft", "energy_above_hull_meV_per_atom": 41, "magnetic_order": "none"}, "notes_on_the_results": {"notes": ["The conductivity isn't settled, since the calculation gives its phonons a mean width of 43.0% of their frequencies, counting none as over 100%, which is too wide for the method, whose limit is 8%. That width may be the method's error, since the crystal has stiff bonds, with phonons up to 2563 cm⁻¹, and where such bonds swing, as in a molecular ion, this method can overstate four-phonon scattering. Without four-phonon scattering, whose calculated rates are unsure once they are so high, the mean width would be 7.4%. The fitted force constants give no imaginary phonon.", "The solution itself came to 2.21 W/(m K), as a mean over directions. That and the figures below may be far off, and count as no values. In our tests, crystals that were too anharmonic mostly came out at 0.4 to 0.9 times their measured conductivities, but CuI at 4 times. The force constants were fitted to the forces in 58 randomly displaced supercells, with Born charges found by perturbation theory with r²SCAN.", "By direction, the solution came to 2.81 W/(m K) along a, 2.32 along b and 1.52 along c.", "The heat capacity is 1.43 MJ/(m³ K). In displacements as large as classical thermal motion's, the cubic forces are 19% of the harmonic ones. The strongest bonds set that figure, which says little of a loosely held atom. Over all the modes, most of which carry little heat, the phonons' widths are on average 43.0% of their frequencies, and would be 7.4% without four-phonon scattering. Four-phonon collisions make 36% of the scattering of those that carry the heat.", "Half of the heat is carried by phonons below 30 cm⁻¹, and nine tenths below 50, in a spectrum that reaches 2563 and whose widest gap runs from 1399 to 2202. Half is carried by free paths of over 6.2 nm, in modes that hold 1.1% of the heat capacity. Half is carried by phonons that are faster than 1.8 km/s, and half by those that live longer than 3.9 ps. These medians follow whichever modes still carry the heat, so more scattering can raise them.", "By frequency, in steps of 10 cm⁻¹ from zero, the shares of the heat are 4, 16, 33, 27, 10 and 5%, with 4% above 60. By branch, counted from the lowest at each wavevector, the first 6 carry 24, 27, 25, 8, 8 and 3%, and the other 66 together 4%.", "These are the 8 modes with the largest shares of the heat on this mesh of 250 wavevectors, each with its number of equivalent wavevectors, its frequency, speed and lifetime, and their joint share: branch 3 at q = (1/5, 0, 0), ×2, 28 cm⁻¹, 2.8 km/s, 9.1 ps, 5.5%; branch 3 at q = (0, 1/5, 0), ×2, 28 cm⁻¹, 3.4 km/s, 6.5 ps, 4.6%; branch 2 at q = (0, 1/5, 0), ×2, 12 cm⁻¹, 1.5 km/s, 24 ps, 3.4%; branch 2 at q = (1/5, 1/5, 1/5), ×8, 28 cm⁻¹, 1.8 km/s, 4.7 ps, 3.0%; branch 1 at q = (0, 1/5, 0), ×2, 9 cm⁻¹, 1.1 km/s, 42 ps, 2.9%; branch 2 at q = (1/5, 0, 0), ×2, 15 cm⁻¹, 1.6 km/s, 14 ps, 2.7%; branch 1 at q = (0, 1/5, 1/5), ×4, 15 cm⁻¹, 1.4 km/s, 13 ps, 2.6%; branch 2 at q = (0, 1/5, 1/5), ×4, 26 cm⁻¹, 2.3 km/s, 4.6 ps, 2.6%. The modes nearest Γ also stand for the longer waves that the mesh misses, so their shares, and those of the lowest frequencies, depend on the mesh. The four-phonon rates are sampled at random, so the lifetime and share of a mode that is scattered mostly that way can be far off.", "It would be 15% higher without four-phonon scattering, the same with one isotope of each element, and the same by relaxation times. Tunnelling between modes gives 85% of it, or 1.9 W/(m K), which is left out of the shares of the heat above. Our own correction for the longest sound waves, which phono3py's mesh samples poorly, gives 3% of the conductivity. In grains of 100 nm, whose walls scatter every phonon, it is 2.18 W/(m K), or 99% as much. That includes 1.9 W/(m K) of tunnelling, which was calculated again with the walls' scattering added to the modes' widths. Of the heat in those grains, tunnelling aside, half is carried below 30 cm⁻¹ and nine tenths below 50, and the lowest three branches carry 74%. With tunnelling, the conductivity within such a grain is 2.77 W/(m K) along a, 2.27 along b and 1.49 along c. Tunnelling isn't calculated again for the mean values without four-phonon scattering and with one isotope of each element, but is held at 1.9 W/(m K).", "By the fitted force constants, the lowest optical mode at Γ is 28 cm⁻¹, moving the atoms mostly along a, with 91% of its kinetic energy on Cs; and the lowest mode of the waves that double the cell, at q = (0, 0, 1/2), is 19 cm⁻¹, moving the atoms mostly along b, with 79% of its kinetic energy on Cs and 17% on B (11% on B2). Under 40 cm⁻¹ the fit can be off by tens of cm⁻¹, and can hide a weak instability. A mode can be low because its atoms are heavy, so these shares needn't show which atom is held most loosely.", "At 300 K its phonons are strongly damped. Heat then also shifts their frequencies, which is left out, and can change the value by a third or more. The widths and the four-phonon share may be too high, and the conductivity too low, since the crystal has stiff bonds, with phonons up to 2563 cm⁻¹, and where such bonds swing, as in a molecular ion, this method can overstate four-phonon scattering. Hydrogen's zero-point motion is large, and its effect on the force constants is left out. In our test, r²SCAN gave LiH 1.5 times its measured conductivity, and NaH 3 times a pressed pellet's.", "In its harmonic spectrum, by frozen waves, a mode at Γ or on the zone's boundary is too soft, beside the calculation's noise, to be sure of its frequency or that it's real."]}, "run_times": {"this_property": ["Drawing of randomly displaced supercells: 2 s on 4 vCPUs (AMD EPYC).", "r²SCAN single point, 62 runs: from 6 s (72 atoms, 2×2×2 k-mesh) to 16 s (120 atoms, 12 k-points) on 16 vCPUs, summing to 9.7 min.", "r²SCAN DFPT permittivity and Born charges with their ground state (24 atoms, 32 k-points, further k-points of its own for the field's response): 10 s on 16 vCPUs (AMD EPYC).", "phono3py and FourPhonon, phonon Boltzmann transport with three-phonon scattering and randomly sampled four-phonon processes, after a fit of force constants to given forces (24 atoms, 250 three-phonon q-points): 3.0 min on 16 vCPUs (AMD EPYC).", "Together these used 3.4 vCPU-hours."]}}